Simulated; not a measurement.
{"formula": "MnSnGeO6", "space_group": "P4_2nm", "property": "magnetic ordering temperature, exchange couplings and magnons", "method": {"name": "r²SCAN+U (U = 1.7 eV on Mn) fit to collinear orders' energies, with a classical Monte Carlo", "program": "The DFT code and UppASD 6.0.2", "known_error": "On oxides and fluorides with a U it was mostly too low, and came within a quarter of the measured ordering temperature for 7 of 9 in our first test but only 1 of 11 in a second, where it gave 0.1 to 2 times the measured one, and it was far too high for a ferromagnetic iodide."}, "notes": ["The couplings are from the energies of collinear orders, with the relaxed crystal held. 14 runs were made, in cells of up to 36 atoms. The k-meshes have 24 to 75 points.", "The Curie–Weiss temperature is much rougher than an ordering temperature, and can have the wrong sign where couplings compete.", "A coupling's neighbours are the number of such pairs that an atom of its first site has, on average.", "With the same couplings, quantum spins S would have mean-field and Curie–Weiss temperatures (S + 1)/S times as large as these classical ones.", "With a U the couplings and magnons may still be too strong. Classical spins order too low, which can hide that in the temperature.", "The values leave out spin–orbit coupling.", "The remaining notes are on the crystal's structure and ground state.", "In our tests on oxides, the gap in r²SCAN with a U missed measured ones by 0.5 eV on average, and was about as often too wide as too narrow.", "r²SCAN+U can choose the wrong magnetic order, or give one to a crystal that really has none."], "values": {"curie_temperature_K": 18, "mean_field_temperature_K": 28, "curie_weiss_temperature_K": 28, "model_keeps_the_order": true, "magnon_bandwidth_meV": 12, "spin_wave_stiffness_meV_Å2": 9.3, "exchange_stiffness_pJ_per_m": 0.12, "mean_spins_with_what_they_induce_μB": {"Mn": 3.0}, "chief_couplings": [{"pair": "Mn–Mn", "distance_Å": 4.53, "neighbours": 4, "J_meV": -0.13}, {"pair": "Mn–Mn", "distance_Å": 5.51, "neighbours": 4, "J_meV": 1.37}, {"pair": "Mn–Mn", "distance_Å": 5.51, "neighbours": 4, "J_meV": 0.94}, {"pair": "Mn–Mn", "distance_Å": 6.4, "neighbours": 2, "J_meV": -0.76}]}, "structure": {"cell": {"a": 4.526, "c": 8.97}, "sites": [["Mn", "2a", 0, 0, 0], ["Sn", "2a", 0, 0, 0.3329], ["Ge", "2a", 0, 0, 0.6657], ["O", "4c", 0.1815, 0.1815, 0.8316], ["O", "4c", 0.2003, 0.2003, 0.5096], ["O", "4c", 0.2014, 0.2014, 0.1571]], "relaxed_in": "r²SCAN+U (U = 1.7 eV on Mn)", "starting_structure": "a calculated one from the Alexandria database"}, "ground_state": {"method": "r²SCAN+U", "program": "dft", "energy_above_hull_meV_per_atom": 42, "magnetic_order": "ferromagnetic"}, "notes_on_the_results": {"notes": ["They are fitted to E = −Σ J e·e over pairs of unit vectors, so a positive J favours parallel spins. There are 5 couplings, out to 9.0 Å, which take in those of longer bonds. Of the couplings, 1 is too small to tell from none, and taken as none. The fit has no separate term for 3 bonds within that reach. The fit misses the energies by 0.04 meV per spin, where those energies span 9.3 meV per spin.", "All of one atom's couplings add up to: Mn +7.19 meV.", "In the model this order is stable against every small turn, so no spiral, canting or other order lies lower.", "The magnons are from linear spin-wave theory without anisotropy. Their stiffness is the geometric mean of three principal values that run from 3.6 to 62 meV Å²."]}, "run_times": {"this_property": ["r²SCAN+U single point, 9 runs (spin-polarised): from 20 s (18 atoms, 75 k-points) to 38 s (36 atoms, 24 k-points) on 4 vCPUs (AMD EPYC), summing to 5.0 min.", "r²SCAN+U single point, 5 runs (36 atoms, spin-polarised): from 16 s (24 k-points) to 39 s (32 k-points) on 16 vCPUs (AMD EPYC), summing to 1.9 min.", "UppASD, classical Heisenberg Monte Carlo temperature scan with the model's ground state and spin waves (2 spins and 14 couplings per cell, supercells of some thousands of spins): 23 s on 16 vCPUs (AMD EPYC).", "Together these used 56 vCPU-minutes."]}}